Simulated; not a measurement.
{"formula": "Pd14AgSe", "space_group": "Amm2", "property": "Bader charges", "method": {"name": "r²SCAN, with Bader's analysis of the density", "program": "our DFT code", "known_error": "In our tests on over 100 crystals, our DFT code's and VASP's mean charges of an element differed by 0.01 e in the median, and by about 0.3 e at most, in perchlorates, where our DFT code's match a calculation with all the electrons."}, "notes": ["A Bader charge is not an oxidation state: in a salt it's usually smaller, and in an alloy it also counts how the atoms share the space.", "Our own script averages the atoms' charges, and gives any maximum of the density on a bond between two like atoms of a non-metal or metalloid to those atoms.", "Electrons between the atoms, as in an electride, count as an atom's unless the density has a maximum there."], "caution": "The crystal's structure or ground state is in some doubt; see the notes after the results.", "values": {"mean_charges_e": {"Pd": -0.01, "Ag": 0.19, "Se": -0.03}, "mean_basin_volumes_Å3": {"Pd": 15.3, "Ag": 14.7, "Se": 16.2}}, "structure": {"cell": {"a": 9.116, "b": 5.633, "c": 9.555}, "sites": [["Pd", "2a", 0, 0, 0], ["Pd", "2a", 0, 0, 0.4961], ["Pd", "4c", 0.2441, 0, 0.6694], ["Pd", "4c", 0.2471, 0, 0.1748], ["Pd", "4d", 0, 0.2489, 0.749], ["Pd", "4e", 0.5, 0.2431, 0.61], ["Pd", "8f", 0.2516, 0.2457, 0.9225], ["Ag", "2b", 0.5, 0, 0.3522], ["Se", "2b", 0.5, 0, 0.899]], "relaxed_in": "r²SCAN", "starting_structure": "a calculated one from the Alexandria database"}, "ground_state": {"method": "r²SCAN", "program": "our DFT code", "energy_above_hull_meV_per_atom": 64, "magnetic_order": "ferromagnetic", "kind_of_order_is_decided_in_this_method": false}, "notes_on_the_results": {"notes": ["The remaining notes are on the crystal's structure and ground state.", "The magnetic order is undecided, since the lowest states are too close to rank with confidence. DFT often gives a metal weak moments that the real one lacks, so this one's may not be real."]}, "run_times": {"this_property": ["Our DFT code, r²SCAN single point with Bader charges (16 atoms, 960 k-points, spin-polarised): 6.6 min on 16 vCPUs (Intel Xeon)."]}}